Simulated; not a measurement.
{"formula": "LaPd2As2", "space_group": "I4/mmm", "property": "formation and cohesive energy", "units": {"formation energy": "eV per atom", "cohesive energy": "eV per atom"}, "notes": ["These energies are for 0 K, without zero-point motion, and without spin–orbit coupling unless their method names it.", "The starting structure is a calculated one from the Materials Project, with 5 atoms in the primitive cell.", "A method without structure_from relaxed the crystal itself. Its time sums all of its runs on this crystal, with any search of magnetic orders. A method with structure_from starts from that ground state, whose runs its time leaves out, and so does one with relaxed_again_from, which then relaxes the crystal by its own method. Runs on elements and free atoms, which many crystals share, are mostly left out too. Machines differ, so like runs' times can differ severalfold. K-points are counted before symmetry."], "calculated": {"the local density approximation": [{"method": "LDA", "program": "our DFT code", "notes": ["Its PAW files were made for PBE, and in tests two programs' LDA formation energies typically differed by 0.01 eV per atom, and by 0.02 in oxides."], "values": {"formation energy": -0.948}, "vCPU_hours": 0.1, "longest_run": "Our DFT code, LDA single point (5 atoms, 128 k-points, spin-polarised): 21 s on 4 vCPUs (Intel Xeon)"}], "GGAs": [{"method": "AM05", "program": "VASP 6.6.1", "values": {"formation energy": -0.948}}, {"method": "BLYP", "program": "our DFT code", "values": {"formation energy": -0.791}, "vCPU_hours": 0.14, "longest_run": "Our DFT code, BLYP single point (5 atoms, 128 k-points, spin-polarised): 22 s on 4 vCPUs (Intel Xeon)", "notes_on_the_results": {"notes": ["Its formation energy is from double hcp La (space group P6_3/mmc), fcc Pd (space group Fm-3m, ferromagnetic in BLYP, unlike the real metal) and grey As (space group R-3m)."]}}, {"method": "PBE", "program": "our DFT code", "values": {"formation energy": -0.907}, "vCPU_hours": 0.069, "longest_run": "Our DFT code, PBE single point with band energies (5 atoms, 512 k-points, bands at 199 k-points): 13 s on 4 vCPUs (Intel Xeon)"}, {"method": "PBEsol", "program": "our DFT code", "values": {"formation energy": -0.944}, "vCPU_hours": 0.094, "longest_run": "Our DFT code, PBEsol single point (5 atoms, 128 k-points, spin-polarised): 21 s on 4 vCPUs (Intel Xeon)"}, {"method": "revPBE", "program": "our DFT code", "values": {"formation energy": -0.869}, "vCPU_hours": 0.093, "longest_run": "Our DFT code, revPBE single point (5 atoms, 128 k-points, spin-polarised): 23 s on 4 vCPUs (Intel Xeon)", "notes_on_the_results": {"notes": ["Its formation energy is from double hcp La (space group P6_3/mmc), fcc Pd (space group Fm-3m, ferromagnetic in revPBE, unlike the real metal) and grey As (space group R-3m)."]}}, {"method": "RPBE", "program": "our DFT code", "values": {"formation energy": -0.857}, "vCPU_hours": 0.094, "longest_run": "Our DFT code, RPBE single point (5 atoms, 128 k-points, spin-polarised): 22 s on 4 vCPUs (Intel Xeon)", "notes_on_the_results": {"notes": ["Its formation energy is from double hcp La (space group P6_3/mmc), fcc Pd (space group Fm-3m, ferromagnetic in RPBE, unlike the real metal) and grey As (space group R-3m)."]}}], "GGAs with dispersion forces": [{"method": "BEEF-vdW", "program": "VASP 6.6.1", "values": {"formation energy": -0.861}, "notes_on_the_results": {"notes": ["Its formation energy is from double hcp La (space group P6_3/mmc), fcc Pd (space group Fm-3m, ferromagnetic in BEEF-vdW, unlike the real metal) and grey As (space group R-3m)."]}}, {"method": "optB86b-vdW", "program": "VASP 6.6.1", "values": {"formation energy": -0.916}, "notes_on_the_results": {"notes": ["Its formation energy is from double hcp La (space group P6_3/mmc), fcc Pd (space group Fm-3m, ferromagnetic in optB86b-vdW, unlike the real metal) and grey As (space group R-3m)."]}}, {"method": "optB88-vdW", "program": "VASP 6.6.1", "values": {"formation energy": -0.892}, "notes_on_the_results": {"notes": ["Its formation energy is from double hcp La (space group P6_3/mmc), fcc Pd (space group Fm-3m, ferromagnetic in optB88-vdW, unlike the real metal) and grey As (space group R-3m)."]}}, {"method": "PBE+D3", "program": "our DFT code", "values": {"formation energy": -0.931}, "vCPU_hours": 0.088, "longest_run": "Our DFT code, PBE+D3 relaxation (5 atoms, 972 k-points, 5 steps): 17 s on 4 vCPUs (Intel Xeon)"}, {"method": "rev-vdW-DF2", "program": "VASP 6.6.1", "values": {"formation energy": -0.909}, "notes_on_the_results": {"notes": ["Its formation energy is from double hcp La (space group P6_3/mmc), fcc Pd (space group Fm-3m, ferromagnetic in rev-vdW-DF2, unlike the real metal) and grey As (space group R-3m)."]}}, {"method": "revPBE+D3", "program": "our DFT code", "values": {"formation energy": -0.927}, "vCPU_hours": 0.081, "longest_run": "Our DFT code, revPBE+D3 relaxation (5 atoms, 972 k-points, 5 steps): 18 s on 4 vCPUs (Intel Xeon)"}, {"method": "rVV10", "program": "VASP 6.6.1", "values": {"formation energy": -0.826}, "notes_on_the_results": {"notes": ["Its formation energy is from double hcp La (space group P6_3/mmc), fcc Pd (space group Fm-3m, ferromagnetic in rVV10, unlike the real metal) and grey As (space group R-3m)."]}}, {"method": "vdW-DF-cx", "program": "VASP 6.6.1", "values": {"formation energy": -0.932}}, {"method": "vdW-DF2", "program": "VASP 6.6.1", "values": {"formation energy": -0.741}, "notes_on_the_results": {"notes": ["Its formation energy is from double hcp La (space group P6_3/mmc), fcc Pd (space group Fm-3m, ferromagnetic in vdW-DF2, unlike the real metal) and grey As (space group R-3m)."]}}, {"method": "vdW-DF3-opt2", "program": "VASP 6.6.1", "values": {"formation energy": -0.911}, "notes_on_the_results": {"notes": ["Its formation energy is from double hcp La (space group P6_3/mmc), fcc Pd (space group Fm-3m, ferromagnetic in vdW-DF3-opt2, unlike the real metal) and grey As (space group R-3m)."]}}], "meta-GGAs": [{"method": "LAK", "program": "VASP 6.6.1", "values": {"formation energy": -0.883}, "notes_on_the_results": {"notes": ["Its formation energy is from double hcp La (space group P6_3/mmc, antiferromagnetic in LAK, unlike the real metal), fcc Pd (space group Fm-3m, ferromagnetic in LAK, unlike the real metal) and grey As (space group R-3m)."]}}, {"method": "MS2", "program": "VASP 6.6.1", "values": {"formation energy": -0.962}, "notes_on_the_results": {"notes": ["Its formation energy is from double hcp La (space group P6_3/mmc), fcc Pd (space group Fm-3m, ferromagnetic in MS2, unlike the real metal) and grey As (space group R-3m)."]}}, {"method": "revTPSS", "program": "VASP 6.6.1", "notes": ["In our tests this functional took one or more elements, which it isn't run on, to energies that seem too low by over 0.1 eV per atom. A compound could do the same."], "values": {"formation energy": -0.945}, "notes_on_the_results": {"notes": ["Its formation energy is from double hcp La (space group P6_3/mmc), fcc Pd (space group Fm-3m, ferromagnetic in revTPSS, unlike the real metal) and grey As (space group R-3m)."]}}, {"method": "r²SCAN", "program": "our DFT code", "values": {"formation energy": -0.989, "cohesive energy": 4.56}, "vCPU_hours": 0.068, "longest_run": "Our DFT code, r²SCAN relaxation (5 atoms, 400 k-points, 5 steps): 13 s on 4 vCPUs (Intel Xeon)", "notes_on_the_results": {"notes": ["Its formation energy is from double hcp La (space group P6_3/mmc), fcc Pd (space group Fm-3m, ferromagnetic in r²SCAN, unlike the real metal; the moments lower it by about 10 meV per atom) and black As (space group Cmce, not its usual form)."]}}, {"method": "r²SCAN", "program": "VASP 6.6.1", "values": {"formation energy": -0.996, "cohesive energy": 4.56}, "notes_on_the_results": {"notes": ["Its formation energy is from double hcp La (space group P6_3/mmc), fcc Pd (space group Fm-3m, ferromagnetic in r²SCAN, unlike the real metal; the moments lower it by about 10 meV per atom) and black As (space group Cmce, not its usual form)."]}}, {"method": "r²SCAN+D3", "program": "our DFT code", "values": {"formation energy": -1.011}, "vCPU_hours": 0.11, "longest_run": "Our DFT code, r²SCAN+D3 relaxation (5 atoms, 972 k-points, 5 steps): 22 s on 4 vCPUs (Intel Xeon)", "notes_on_the_results": {"notes": ["Its formation energy is from double hcp La (space group P6_3/mmc), fcc Pd (space group Fm-3m, ferromagnetic in r²SCAN+D3, unlike the real metal; the moments lower it by about 10 meV per atom) and grey As (space group R-3m)."]}}, {"method": "r²SCAN+D4", "program": "our DFT code", "values": {"formation energy": -1.004}, "vCPU_hours": 0.12, "longest_run": "Our DFT code, r²SCAN+D4 single point (5 atoms, 128 k-points, spin-polarised): 24 s on 4 vCPUs (Intel Xeon)", "notes_on_the_results": {"notes": ["Its formation energy is from double hcp La (space group P6_3/mmc), fcc Pd (space group Fm-3m, ferromagnetic in r²SCAN+D4, unlike the real metal; the moments lower it by about 10 meV per atom) and grey As (space group R-3m)."]}}, {"method": "r²SCAN+rVV10", "program": "our DFT code", "values": {"formation energy": -1.002, "cohesive energy": 4.85}, "vCPU_hours": 0.14, "longest_run": "Our DFT code, r²SCAN+rVV10 single point (5 atoms, 128 k-points, spin-polarised): 28 s on 4 vCPUs (Intel Xeon)", "notes_on_the_results": {"notes": ["Its formation energy is from double hcp La (space group P6_3/mmc), fcc Pd (space group Fm-3m, ferromagnetic in r²SCAN+rVV10, unlike the real metal; the moments lower it by about 10 meV per atom) and grey As (space group R-3m)."]}}, {"method": "SCAN", "program": "VASP 6.6.1", "values": {"formation energy": -1.015}, "notes_on_the_results": {"notes": ["Its formation energy is from double hcp La (space group P6_3/mmc), fcc Pd (space group Fm-3m, ferromagnetic in SCAN, unlike the real metal) and grey As (space group R-3m)."]}}], "hybrid functionals": [{"method": "B3LYP", "program": "our DFT code", "values": {"formation energy": -0.959}, "vCPU_hours": 38, "longest_run": "Our DFT code, B3LYP single point (5 atoms, 147 k-points, spin-polarised): 48 min on 16 vCPUs (Intel Xeon)", "notes_on_the_results": {"notes": ["Its formation energy is from double hcp La (space group P6_3/mmc), fcc Pd (space group Fm-3m, ferromagnetic in the lowest state that our search found in B3LYP, unlike the real metal) and grey As (space group R-3m)."]}}, {"method": "HSE06", "program": "our DFT code", "values": {"formation energy": -1.09}, "vCPU_hours": 35, "longest_run": "Our DFT code, HSE06 relaxation (5 atoms, 147 k-points, 5 steps): 57 min on 16 vCPUs (Intel Xeon)", "notes_on_the_results": {"notes": ["Its formation energy is from double hcp La (space group P6_3/mmc), fcc Pd (space group Fm-3m, ferromagnetic in the lowest state that our search found in HSE06, unlike the real metal; the moments lower it by about 50 meV per atom) and grey As (space group R-3m)."]}}, {"method": "HSE06+D3", "program": "our DFT code", "values": {"formation energy": -1.163}, "vCPU_hours": 24, "longest_run": "Our DFT code, HSE06+D3 relaxation (5 atoms, 147 k-points, 6 steps): 40 min on 16 vCPUs (Intel Xeon)", "notes_on_the_results": {"notes": ["Its formation energy is from double hcp La (space group P6_3/mmc), fcc Pd (space group Fm-3m, ferromagnetic in the lowest state that our search found in HSE06+D3, unlike the real metal; the moments lower it by about 50 meV per atom) and grey As (space group R-3m)."]}}, {"method": "HSEsol", "program": "our DFT code", "values": {"formation energy": -1.13}, "vCPU_hours": 24, "longest_run": "Our DFT code, HSEsol single point (5 atoms, 147 k-points, spin-polarised): 36 min on 16 vCPUs (Intel Xeon)", "notes_on_the_results": {"notes": ["Its formation energy is from double hcp La (space group P6_3/mmc), fcc Pd (space group Fm-3m, ferromagnetic in the lowest state that our search found in HSEsol, unlike the real metal) and black As (space group Cmce; HSEsol puts this form 19 meV per atom lower than grey As)."]}}, {"method": "PBE0", "program": "our DFT code", "values": {"formation energy": -1.108}, "vCPU_hours": 48, "longest_run": "Our DFT code, PBE0 single point (5 atoms, 147 k-points, spin-polarised): 78 min on 16 vCPUs (Intel Xeon)", "notes_on_the_results": {"notes": ["Its formation energy is from double hcp La (space group P6_3/mmc), fcc Pd (space group Fm-3m, ferromagnetic in the lowest state that our search found in PBE0, unlike the real metal) and grey As (space group R-3m)."]}}, {"method": "r²SCAN0", "program": "our DFT code", "values": {"formation energy": -1.158}, "vCPU_hours": 30, "longest_run": "Our DFT code, r²SCAN0 single point (5 atoms, 147 k-points, spin-polarised): 43 min on 16 vCPUs (AMD EPYC)", "notes_on_the_results": {"notes": ["Its formation energy is from double hcp La (space group P6_3/mmc), fcc Pd (space group Fm-3m, ferromagnetic in the lowest state that our search found in r²SCAN0, unlike the real metal) and grey As (space group R-3m)."]}}, {"method": "r²SCANh", "program": "our DFT code", "values": {"formation energy": -1.057}, "vCPU_hours": 42, "longest_run": "Our DFT code, r²SCANh single point (5 atoms, 147 k-points, spin-polarised): 68 min on 16 vCPUs (Intel Xeon)", "notes_on_the_results": {"notes": ["Its formation energy is from double hcp La (space group P6_3/mmc), fcc Pd (space group Fm-3m, ferromagnetic in the lowest state that our search found in r²SCANh, unlike the real metal) and grey As (space group R-3m)."]}}]}, "without_a_value": [{"methods": ["OFR2 in VASP"], "why": "Our set-up doesn't run it."}]}